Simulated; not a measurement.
{"formula": "Ge4Se9", "space_group": "Pca2_1", "property": "point defect", "of": {"defect": "S on Se's site", "site": ["Se", "4a", 0.1774, 0.5366, 0.8083]}, "method": {"name": "HSE06 supercell at one k-point, with the atoms relaxed from where r²SCAN+rVV10 left them after a search in PBEsol, and corrected for its size, with r²SCAN+rVV10's changes of energy in a larger supercell of 208 atoms", "program": "VASP 6.6.1, with our DFT code for the band gap and the permittivities, and pydefect 0.10.1 for the correction", "known_error": "This sort of defect wasn't checked systematically, but donors' levels deeper than 0.1 eV were 0.3 eV from measured ones on average, and anion vacancies' 0.5 eV; those tests had no larger supercell and no relaxation in the hybrid."}, "notes": ["An electron that might trap itself beside it wasn't sought. Only the nearest neighbours are listed, so longer bonds may be left out. An element's sites are numbered in the order in which the structure lists them.", "The remaining notes are on the crystal's structure and ground state.", "The gap in r²SCAN+rVV10 is typically 20 to 30% too narrow, by our tests."], "values": {"host_band_gap_eV": 2.36, "stable_charges": [0], "transition_levels": []}, "structure": {"cell": {"a": 17.842, "b": 7.03, "c": 12.094}, "sites": [["Ge", "4a", 0.0418, 0.1752, 0], ["Ge", "4a", 0.145, 0.6793, 0.498], ["Ge", "4a", 0.1691, 0.8101, 0.9217], ["Ge", "4a", 0.2261, 0.308, 0.934], ["Se", "4a", 0.0082, 0.329, 0.8312], ["Se", "4a", 0.0436, 0.8386, 0.9793], ["Se", "4a", 0.0525, 0.7569, 0.6317], ["Se", "4a", 0.1093, 0.8286, 0.3295], ["Se", "4a", 0.149, 0.2954, 0.0922], ["Se", "4a", 0.1466, 0.341, 0.4809], ["Se", "4a", 0.1774, 0.5366, 0.8083], ["Se", "4a", 0.2157, 0.0538, 0.8058], ["Se", "4a", 0.2432, 0.7878, 0.0811]], "relaxed_in": "r²SCAN+rVV10", "starting_structure": "a measured one from the Crystallography Open Database"}, "ground_state": {"method": "r²SCAN+rVV10", "program": "our DFT code", "energy_above_hull_meV_per_atom": 6, "magnetic_order": "none"}, "notes_on_the_results": {"notes": ["Charges from +2 to −2 were calculated, in a supercell of 104 atoms whose images lie 14.0 Å apart. There, at one mean-value k-point, away from Γ, VASP relaxed 69 defect structures with PBEsol, and then, with r²SCAN+rVV10, the best at each charge that the defect held. A relaxation stops, often at its first step in the second functional, once it is predicted to gain under 4 meV more in the first or 8 meV in the second, and that gain is counted. One that runs out of steps may have up to 50 meV left. The size correction (after Kumagai and Oba) uses a static permittivity taken as 5.4 to 10.0 by axis. In our DFT code's perturbation theory with r²SCAN a polar vibration is too near zero in frequency to fix the permittivity, and that vibration is taken as real and very soft. Each of three sites of Se had its own search through the charges. The numbers here are for the site Se7, on which the defect costs least in r²SCAN+rVV10, to within 0.1 eV, in mid-gap. Of the nine sites that Se has, only three were calculated.", "VASP then relaxed the perfect cell and three of the defect's structures in HSE06, on the same lattice but without dispersion forces. The perfect cell's atoms moved by up to 0.04 Å, which gained 0.16 eV, and the defect's structures were given the same moves beforehand. The valence-band top is the perfect cell's highest level, moved by r²SCAN's step from its k-point to the true top. The gap of 2.36 eV is HSE06's by our DFT code on r²SCAN's structure, plus the 0.08 eV by which relaxing widened it at the cell's k-point.", "With r²SCAN+rVV10, VASP also relaxed the states that are stable or nearly so in a larger supercell, of 208 atoms whose images lie 18.5 Å apart, and corrected them likewise. That changed their energies by −0.01 eV at 0. HSE06 wasn't run in that cell, and its energies at those charges are given the same changes.", "The defect is neutral at every Fermi level, with no level found in the gap. No positive state was found to be stable in the gap (though the crossing (+2/0) lies only 0.37 eV inside the valence band). No negative state was found to be stable in the gap.", "Counting from the valence-band top, the study from r²SCAN+rVV10's energies, in HSE06's gap of 2.28 eV on r²SCAN's structure, has no level in the gap.", "At a charge of 0, it has 2 Ge at 2.24 Å, where Se had 2 Ge at 2.36 Å.", "At a charge of +2 it can rearrange, but the best such structure that was found misses being stable by 0.74 eV where it comes nearest: it has 1 Se at 2.21 Å and 1 Ge at 2.31 Å, where Se had 2 Ge at 2.36 Å (of which 1 Ge is now 3.20 Å away), and lies 0.7 Å off the site, and one Ge atom has moved 1.1 Å away from the defect's site.", "The defect's own relaxation in HSE06 gained 0.04 eV at +2, 0.03 eV at +1 and 0.01 eV at 0.", "The levels on the other sites are only for information, and are from r²SCAN+rVV10's energies in the first supercell, counted from HSE06's valence-band top. On Se5 it costs 0.05 eV more in mid-gap, and has no level in the gap. On Se6 it costs 0.09 eV more in mid-gap, and has no level in the gap."]}, "run_times": {"this_property": ["Our DFT code, r²SCAN single point (52 atoms, 8 k-points): 72 s on 4 vCPUs (AMD EPYC).", "Our DFT code, r²SCAN single point (52 atoms, 36 k-points): 72 s on 16 vCPUs (AMD EPYC).", "Our DFT code, r²SCAN single point with band energies, 3 runs (52 atoms): from 37 s (8 k-points, bands at 4 k-points) to 88 s (8 k-points, bands at 27 k-points) on 16 vCPUs (AMD EPYC), summing to 2.9 min.", "Our DFT code, HSE06 single point (52 atoms, 4 k-points): 8.1 min on 32 vCPUs (AMD EPYC).", "Our DFT code, r²SCAN DFPT Γ-point phonons, permittivity and Born charges with their ground state (52 atoms, 12 k-points, further k-points of its own for the field's response): 16 min on 16 vCPUs (AMD EPYC).", "pydefect, finite-size charge corrections, 70 runs: 2 to 4 s each on 4 vCPUs, summing to 3.0 min.", "Its runs, timed or not, include those on the perfect crystal, and the semilocal search for the defect's structures."]}}